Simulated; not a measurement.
{"formula": "Sr2TmTaO6", "space_group": "P2_1/c", "property": "electric field gradients and quadrupole couplings", "method": {"name": "r²SCAN", "program": "our DFT code", "known_error": "In our tests on 74 crystals, 83 quadrupole couplings of various elements lay typically 10% from the measured ones, and within 25% four times in five, though small ones can be far off."}, "notes": ["The gradients are for atoms at rest. Vzz is the tensor's principal value of largest size. A coupling is the size of eQVzz/h, for the isotope's tabulated quadrupole moment Q (Stone, IAEA, INDC(NDS)-0833, 2021). A site's number counts its element's sites in the structure's order.", "Spin–orbit coupling is left out, which can move the gradients at and beside Ta. In our tests it moved some heavy elements' by next to nothing, and Bi's in Bi₂Se₃ by over half.", "Any hyperfine field from the 4f moments of Tm is left out.", "The remaining notes are on the crystal's structure and ground state.", "Tm is calculated as trivalent, with its 4f electrons held in the core, so their moment and levels are left out. Its PAW file is pslibrary's, regenerated with an added f projector that was set by agreement with VASP.", "Tm's empty 4f level may really lie below the conduction band, and narrow the gap.", "The gap in r²SCAN is usually too narrow, unless a real 4f level lies inside it.", "The ground state's values with spin–orbit coupling are our DFT code's without it, plus the changes that VASP finds in r²SCAN, since our DFT code can't add it with our PAW files that hold 4f electrons in the core."], "caution": "Some of these results are doubtful; see the notes after them.", "structure": {"cell": {"a": 5.78, "b": 5.832, "c": 10.015, "beta": 125.1}, "sites": [["Sr", "4e", 0.2569, 0.0323, 0.7498], ["Tm", "2a", 0, 0, 0], ["Ta", "2d", 0.5, 0, 0.5], ["O", "4e", 0.188, 0.0195, 0.263], ["O", "4e", 0.2655, 0.7021, 0.0384], ["O", "4e", 0.3409, 0.2262, 0.0409]], "relaxed_in": "r²SCAN", "starting_structure": "a measured one from the Crystallography Open Database"}, "values": {"sites": {"Sr": {"Vzz_1e21_V_per_m2": -4.52, "asymmetry": 0.42, "isotope": "87Sr", "quadrupole_coupling_size_MHz": 33.3, "highest_NQR_line_MHz": 5.48}, "Tm": {"Vzz_1e21_V_per_m2": null}, "Ta": {"Vzz_1e21_V_per_m2": 2.98, "asymmetry": 0.68, "isotope": "181Ta", "quadrupole_coupling_size_MHz": 228, "highest_NQR_line_MHz": 46.5}, "O1": {"Vzz_1e21_V_per_m2": -0.64, "asymmetry": 0.89, "Vzz_axis": "at 60° to its shortest bond (to Ta)", "isotope": "17O", "quadrupole_coupling_size_MHz": 0.399, "highest_NQR_line_MHz": 0.107}, "O2": {"Vzz_1e21_V_per_m2": 0.96, "asymmetry": 0.73, "Vzz_axis": "at 83° to its shortest bond (to Ta)", "isotope": "17O", "quadrupole_coupling_size_MHz": 0.596, "highest_NQR_line_MHz": 0.165}, "O3": {"Vzz_1e21_V_per_m2": 0.92, "asymmetry": 0.77, "Vzz_axis": "at 83° to its shortest bond (to Ta)", "isotope": "17O", "quadrupole_coupling_size_MHz": 0.572, "highest_NQR_line_MHz": 0.157}}}, "ground_state": {"method": "r²SCAN", "program": "our DFT code", "energy_above_hull_meV_per_atom": 0, "magnetic_order_without_4f_moments": "none"}, "notes_on_the_results": {"notes": ["In 10²¹ V/m², Vzz comes out as +2.79 (asymmetry 0.11) at Tm. That isn't given as a value, since the 4f electrons are frozen as a round shell, which leaves out their own gradient.", "By Löwdin's projections, O1's p orbital along the axis of Vzz holds 1.67 electrons, and the two across it 1.66 each on average; O2's p orbital along the axis of Vzz holds 1.66 electrons, and the two across it 1.67 each on average; O3's p orbital along the axis of Vzz holds 1.66 electrons, and the two across it 1.67 each on average. These counts move charge from anions to cations, so they compare only between sites with like neighbours, and to about 0.03 electron. In our tests an imbalance of under 0.2 electron followed the gradient poorly.", "Where the asymmetry is near 1, Vzz's sign and axis say little.", "The remaining notes are on the crystal's structure and ground state.", "Learned potentials relaxed some other structures of this formula and put them higher, and DFT didn't calculate them, so one may still be lower."]}, "run_times": {"this_property": ["Our DFT code, r²SCAN single point with electric field gradients (20 atoms, 150 k-points): 12 s on 16 vCPUs (AMD EPYC).", "Our DFT code, r²SCAN single point (20 atoms, 150 k-points): 16 s on 16 vCPUs (AMD EPYC).", "Together these used 7.5 vCPU-minutes."]}}